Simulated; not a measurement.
{"formula": "Ga2SiF6", "space_group": "Fm-3m", "property": "spin–orbit splittings at the band edges", "method": {"name": "r²SCAN with spin–orbit coupling", "program": "dft", "known_error": "In our tests on 11 semiconductors with no atom heavier than tellurium, r²SCAN's split-off energies were typically 5% under the measured ones (in Carrier and Wei, arXiv:cond-mat/0403409), while its gaps are usually too narrow, and its spin splittings have had only one test against measurement (Sakano et al., arXiv:1205.3005)."}, "notes": ["The bands, and so the gap, were made self-consistent with spin–orbit coupling, with no atom moved.", "The crystal has an inversion, which with time reversal keeps every level twofold, so no band's spins are split.", "The remaining notes are on the crystal's structure and ground state.", "The gap of a halide in r²SCAN is typically 25 to 35% too narrow, by our tests."], "structure": {"cell": {"a": 8.08}, "sites": [["Ga", "8c", 0.25, 0.25, 0.25], ["Si", "4a", 0, 0, 0], ["F", "24e", 0.2101, 0, 0]], "relaxed_in": "r²SCAN", "starting_structure": "a calculated one from the Alexandria database"}, "values": {"r²SCAN_gap_without_the_coupling_eV": 4.65, "r²SCAN_gap_with_the_coupling_eV": 4.65, "valence_top_at": "X", "conduction_bottom_at": "X", "valence_spin_splitting_meV": 0, "valence_spin_splitting_coefficient_α_eV_Å": 0, "conduction_spin_splitting_meV": 0, "conduction_spin_splitting_coefficient_α_eV_Å": 0}, "ground_state": {"method": "r²SCAN", "program": "dft", "energy_above_hull_meV_per_atom": 132, "magnetic_order": "none"}, "notes_on_the_results": {"notes": ["Without the coupling, neither edge is a threefold level that lies clear of the other bands, so no split-off energy is given."]}, "run_times": {"this_property": ["r²SCAN+SOC single point with band energies (9 atoms, 4×4×4 k-mesh, with a search for the band edges over many further k-points): 6 s on 16 vCPUs (Intel Xeon)."]}}